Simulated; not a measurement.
{"formula": "Ba2Au3Ga", "space_group": "Fmmm", "property": "Mössbauer parameters", "of": {"nucleus": "197Au"}, "method": {"name": "r²SCAN", "program": "dft", "known_error": "Those of linear gold(I) were 11 to 38% too small, and those of square-planar gold(III) up to 1.9 mm/s off, most of all where the measured one is near zero."}, "notes": ["Spin–orbit coupling is left out, which can move the gradients at and beside Au. In our tests it moved some heavy elements' by next to nothing, and Bi's in Bi₂Se₃ by over half.", "The line was fitted to shifts from −1.47 to +2.45 mm/s, so one outside that range may be further off."], "values": {"sites": {"Au1": {"isomer_shift_mm_per_s": null, "quadrupole_splitting_mm_per_s": 2.96, "Vzz_1e21_V_per_m2": 27.4, "asymmetry": 0.34, "Vzz_axis": "along a"}, "Au2": {"isomer_shift_mm_per_s": null, "quadrupole_splitting_mm_per_s": 3.56, "Vzz_1e21_V_per_m2": 32.2, "asymmetry": 0.51, "Vzz_axis": "along a"}}}, "structure": {"cell": {"a": 8.865, "b": 9.476, "c": 16.211}, "sites": [["Ba", "8f", 0.25, 0.25, 0.25], ["Ba", "8g", 0.2408, 0, 0], ["Au", "8i", 0, 0, 0.1734], ["Au", "16m", 0, 0.2361, 0.413], ["Ga", "8i", 0, 0, 0.3335]], "relaxed_in": "r²SCAN", "starting_structure": "a calculated one from the Alexandria database"}, "ground_state": {"method": "r²SCAN", "program": "dft", "energy_above_hull_meV_per_atom": 44, "magnetic_order": "none"}, "notes_on_the_results": {"notes": ["The parameters are for atoms at rest. Velocities are for the γ ray of 77.3 keV. The splitting has the sign of eQVzz, for the ground level's tabulated quadrupole moment Q of +547 mb (Stone, IAEA, INDC(NDS)-0833, 2021). A site's number counts its element's sites in the structure's order.", "At Au1 the isomer shift comes out as +5.37 mm/s.", "At Au2 the isomer shift comes out as +5.36 mm/s.", "By Löwdin's projections in the DFT code, Au1's d orbitals hold 9.69 electrons, and dxy + dx²−y² − (dxz + dyz)/2 − dz² is −0.03, with z along the axis of Vzz; Au2's d orbitals hold 9.70 electrons, and dxy + dx²−y² − (dxz + dyz)/2 − dz² is −0.03, with z along the axis of Vzz. These counts move charge from anions to cations, so they compare only between sites with like neighbours, and to about 0.03 electron. A positive imbalance makes Vzz more positive, but uneven p orbitals, which aren't counted, often outweigh it.", "The isomer shift is against a source in Pt, from the density at the nucleus by a straight line that is fitted to the measured shifts of 12 sites. It misses those by nearly a fifth of their range, so the shift isn't given as a value.", "The remaining notes are on the crystal's structure and ground state.", "Another structure of this formula, one from Alexandria in space group Pmm2, lies 15 meV per atom below the crystal."]}, "run_times": {"this_property": ["r²SCAN single point with electric field gradients (12 atoms, 576 k-points): 96 s on 4 vCPUs (Intel Xeon).", "r²SCAN single point with electric field gradients on a coarser k-mesh as a check (12 atoms, 256 k-points): 32 s on 4 vCPUs (Intel Xeon).", "r²SCAN single point (12 atoms, 256 k-points): 16 s on 16 vCPUs (AMD EPYC).", "Together these used 13 vCPU-minutes."]}}